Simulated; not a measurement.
{"formula": "Sr7Hf(BO3)6", "space_group": "R-3", "property": "point defect", "of": {"defect": "Li on Sr's site", "site": ["Sr", "18f", 0.0406, 0.4628, 0.316]}, "method": {"name": "HSE06 supercell at one k-point, with the atoms held where r²SCAN left them after a search in PBEsol, and corrected for its size", "program": "VASP 6.6.1, with our DFT code for the band gap and the permittivities, and pydefect 0.10.1 for the correction", "known_error": "Only two deep acceptors' levels were checked, which were 0.06 and 0.13 eV deeper than measured; it binds localised holes less deeply than our study in r²SCAN, by up to 2 eV in the widest gaps."}, "notes": ["Only the nearest neighbours are listed, so longer bonds may be left out.", "The remaining notes are on the crystal's structure and ground state.", "The gap in r²SCAN is typically 20 to 30% too narrow, by our tests."], "caution": "Some of these results are doubtful; see the notes after them.", "structure": {"cell": {"a": 12.497, "c": 9.413}, "sites": [["Sr", "3a", 0, 0, 0], ["Sr", "18f", 0.0406, 0.4628, 0.316], ["Hf", "3b", 0, 0, 0.5], ["B", "18f", 0.0553, 0.1988, 0.2429], ["O", "18f", 0.0067, 0.7428, 0.7992], ["O", "18f", 0.0399, 0.1561, 0.3844], ["O", "18f", 0.0475, 0.8669, 0.1581]], "relaxed_in": "r²SCAN", "starting_structure": "a calculated one from the Materials Cloud three-dimensional crystals database, as copied in the data set Massive Atomic Diversity"}, "values": {"host_band_gap_eV": 6.12, "stable_charges": [0, -1], "further_charges_may_be_stable": true, "transition_levels": [{"charges": "0/-1", "above_valence_band_eV": 0.95, "below_conduction_band_eV": 5.17}]}, "ground_state": {"method": "r²SCAN", "program": "our DFT code", "energy_above_hull_meV_per_atom": 0, "magnetic_order": "none"}, "notes_on_the_results": {"notes": ["Charges from +3 to −1 were calculated, in a supercell of 64 atoms whose images lie 9.6 Å apart. There, at one mean-value k-point, away from Γ, VASP relaxed 16 defect structures with PBEsol, and then, with r²SCAN, the best at each charge that the defect held. A relaxation stops, often at its first step in the second functional, once it is predicted to gain under 4 meV more in the first or 8 meV in the second, and that gain is counted. One that runs out of steps may have up to 50 meV left. The size correction (after Kumagai and Oba) uses a static permittivity of 10.5 to 11.1 by axis. Of two sites it is on the one that is lowest at a charge of −1, by 0.42 eV in PBEsol. Its other charges were started only there, and on another site its levels may differ.", "VASP then ran HSE06 on two of the defect's structures and on the perfect cell, with the atoms held. Those are the states that were stable in r²SCAN or might become so, and the hybrid hasn't tested any other charge. The valence-band top is the perfect cell's highest level, moved by r²SCAN's step from its k-point to the true top, and the gap of 6.1 eV is HSE06's by our DFT code. These values leave out spin–orbit coupling, which hardly changes the ground state's gap.", "As the Fermi level rises through the gap, the defect's charge goes from 0 to −1. (0/−1) lies 0.95 eV above the valence-band top and 5.17 eV below the conduction-band bottom. No positive state was found to be stable in the gap (but no starting structure put a second hole into the first one's distortion).", "Counting from the valence-band top, the study from r²SCAN's energies, in the same gap, has (0/−1) at 1.76 eV. That study's energy at a charge of 0 isn't plain r²SCAN's, whose self-interaction tends to spread a carrier. The trapped hole's energy is taken from its orbital, as calculated in the same structure without that carrier.", "At a charge of −1, it has 3 O at 1.93 to 2.00 Å, where Sr had 8 O at 2.48 to 2.92 Å and 1 B at 2.99 Å (of which 1 B is now 4.00 Å away and 5 O are now 3.14 to 3.87 Å away), and lies 1.0 Å off the site. At a charge of 0, with one unpaired electron and 92% of the atoms' spin on two O, it has 3 O at 1.90 to 1.99 Å, where Sr had 8 O at 2.48 to 2.92 Å and 1 B at 2.99 Å (of which 1 B is now 4.07 Å away and 5 O are now 3.24 to 3.92 Å away), and lies 1.1 Å off the site.", "With self-interaction taken out, the study in r²SCAN traps a hole 1.76 eV from the valence-band top, at a charge of 0. Methods can differ by half an eV or more on such a carrier, even on one structure.", "HSE06 often makes so wide a gap too narrow, by a few tenths of an eV or, in the widest, by over 2 eV, so levels may lie further from one edge or both than is given, and one just inside the true gap may be missed."]}, "run_times": {"this_property": ["Our DFT code, HSE06 single point with band energies (32 atoms, 3×3×3 k-mesh, bands at 1 k-point): 1.9 min on 16 vCPUs (AMD EPYC).", "Our DFT code, r²SCAN single point with band energies (32 atoms, 54 k-points, bands at 4 k-points): 10 s on 16 vCPUs (AMD EPYC).", "Our DFT code, r²SCAN DFPT Γ-point phonons, permittivity and Born charges with their ground state (32 atoms, 3×3×3 k-mesh, further k-points of its own for the field's response): 76 s on 16 vCPUs (AMD EPYC).", "pydefect, finite-size charge corrections, 29 runs: 2 to 4 s each on 4 vCPUs (AMD EPYC), summing to 73 s.", "Its runs, timed or not, include those on the perfect crystal, and the semilocal search for the defect's structures."]}}